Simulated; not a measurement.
{"formula": "Ba2V(BO3)2", "space_group": "C2/m", "property": "lattice thermal conductivity", "of": {"temperature_K": 600}, "method": {"name": "the phonons' Boltzmann equation with three-phonon, four-phonon and isotope scattering but none by spins, and wave-like tunnelling between branches, on forces from r²SCAN+U", "program": "The DFT code, phono3py 4.13 and FourPhonon 1.3, with our own scripts for the force constants", "known_error": "In our test of r²SCAN near 300 K on 7 crystals with such strongly damped phonons, it was typically a factor of 1.4 from the measured value, and mostly too low. None of those was a metal or a magnet, or held hydrogen."}, "notes": ["The crystal is taken as perfectly ordered, and any mixing of its elements on one kind of site, as in a solid solution, would usually lower the conductivity, and greatly if their masses differ widely.", "The conductivity is a mean over directions, for the perfect lattice as it is at 0 K, whether or not that survives to this temperature.", "The force constants were fitted to the forces in 64 randomly displaced supercells, with Born charges found by perturbation theory with PBEsol+U, on the crystal as relaxed in that, with a U of 2.4 eV on V.", "The strongest bonds set the cubic forces' share, which says little of a loosely held atom.", "The carriers' medians are weighted by the heat that each mode carries, and that of the free path needn't be the product of the other two. These medians follow whichever modes still carry the heat, so more scattering can raise them.", "Branches are counted from the lowest at each wavevector.", "The phonons' mesh has 810 wavevectors, and a listed mode's share of the heat is that of all its equivalent wavevectors together. The modes nearest Γ also stand for the longer waves that the mesh misses, so their shares, and those of the lowest frequencies, depend on the mesh. The four-phonon rates are sampled at random, so the lifetime and share of a mode that is scattered mostly that way can be far off.", "Tunnelling between branches is in the conductivity, and is left out of the shares of the heat and of the medians.", "An element's sites are numbered in the order in which the structure lists them.", "The heat capacity and the diffusivity too are the vibrations' alone.", "Wavevectors q are in the reciprocal axes of the conventional cell.", "The remaining notes are on the crystal's structure and ground state.", "In our tests on oxides, the gap in r²SCAN with a U missed measured ones by 0.5 eV on average, and was about as often too wide as too narrow.", "r²SCAN+U can choose the wrong magnetic order, or give one to a crystal that really has none."], "caution": "Some of these results are doubtful; see the notes after them.", "structure": {"cell": {"a": 9.407, "b": 5.352, "c": 6.343, "beta": 118.47}, "sites": [["Ba", "4i", 0.2168, 0, 0.6785], ["V", "2a", 0, 0, 0], ["B", "4i", 0.4232, 0, 0.2323], ["O", "4i", 0.2654, 0, 0.1912], ["O", "8j", 0.0033, 0.2767, 0.2511]], "relaxed_in": "r²SCAN+U (U = 1 eV on V)", "starting_structure": "a calculated one from the Open Quantum Materials Database"}, "values": {"conductivity_W_per_m_K": 1.5, "conductivity_by_axis_W_per_m_K": {"a": 1.9, "b": 1.6, "c": 1.1}, "principal_conductivities_W_per_m_K": [1.0, 1.6, 1.9], "isotopically_pure_conductivity_W_per_m_K": 1.5, "conductivity_in_100_nm_grains_W_per_m_K": 1.4, "conductivity_by_axis_within_one_100_nm_grain_W_per_m_K": {"a": 1.8, "b": 1.5, "c": 1.0}, "frequency_below_which_heat_is_carried_in_100_nm_grains_cm-1": {"50%": 77, "90%": 259}, "percent_of_heat_by_the_lowest_three_branches_in_100_nm_grains": 53, "lattice_thermal_diffusivity_mm2_per_s": 0.53, "isochoric_heat_capacity_MJ_per_m3_K": 2.84, "heat_carriers": {"median_free_path_nm": 4.1, "median_speed_km_per_s": 2.4, "median_lifetime_ps": 1.5, "percent_of_heat_capacity_that_carries_half_the_heat": 1.7}, "frequency_below_which_heat_is_carried_cm-1": {"50%": 64, "90%": 249}, "percent_of_heat_by_frequency_cm-1": {"0 to 50": 38, "50 to 100": 26, "100 to 150": 14, "150 to 200": 5, "200 to 250": 7, "250 to 300": 4, "300 to 350": 2, "over 350": 4}, "percent_of_heat_by_branch": {"1": 20, "2": 24, "3": 14, "4": 6, "5": 6, "6": 7, "7 to 33": 23}, "modes_that_carry_the_most_heat": [{"branch": 2, "at": "q = (0, 0, 1/9)", "equivalent_wavevectors": 2, "frequency_cm-1": 16, "speed_km_per_s": 3.0, "lifetime_ps": 58, "percent_of_heat": 5.8}, {"branch": 3, "at": "q = (0, 1/9, 0)", "equivalent_wavevectors": 2, "frequency_cm-1": 45, "speed_km_per_s": 6.1, "lifetime_ps": 4.6, "percent_of_heat": 2.1}, {"branch": 3, "at": "q = (0, 1/9, 1/9)", "equivalent_wavevectors": 4, "frequency_cm-1": 49, "speed_km_per_s": 5.7, "lifetime_ps": 2.9, "percent_of_heat": 1.9}, {"branch": 3, "at": "q = (1/5, 0, −1/9)", "equivalent_wavevectors": 2, "frequency_cm-1": 46, "speed_km_per_s": 6.1, "lifetime_ps": 3.2, "percent_of_heat": 1.5}, {"branch": 3, "at": "q = (0, 0, 1/9)", "equivalent_wavevectors": 2, "frequency_cm-1": 28, "speed_km_per_s": 4.0, "lifetime_ps": 8.1, "percent_of_heat": 1.4}, {"branch": 2, "at": "q = (0, 1/9, 1/9)", "equivalent_wavevectors": 4, "frequency_cm-1": 29, "speed_km_per_s": 3.2, "lifetime_ps": 6.4, "percent_of_heat": 1.3}, {"branch": 2, "at": "q = (1/5, 0, 0)", "equivalent_wavevectors": 2, "frequency_cm-1": 27, "speed_km_per_s": 3.3, "lifetime_ps": 8.7, "percent_of_heat": 1.1}, {"branch": 1, "at": "q = (1/5, 0, 0)", "equivalent_wavevectors": 2, "frequency_cm-1": 21, "speed_km_per_s": 2.8, "lifetime_ps": 12, "percent_of_heat": 1.1}], "heat_capacity_weighted_anharmonic_linewidth_percent_of_frequency": 5.9, "cubic_forces_at_classical_thermal_displacements_percent_of_harmonic": 20, "four_phonon_percent_of_heat_carrying_phonons_scattering": 29, "tunnelling_percent_of_conductivity": 27}, "ground_state": {"method": "r²SCAN+U", "program": "dft", "energy_above_hull_meV_per_atom": 0, "magnetic_order": "antiferromagnetic"}, "notes_on_the_results": {"notes": ["The direction of the lowest principal value lies 8° from the normal to a and b.", "The forces are those of the antiferromagnetic state that was calculated, at 0 K. Its spins then have less symmetry than the crystal, so the fit averages the force constants over their domains, and misses the harmonic forces by 0.6%. Heat that the spins carry is left out, and so is their scattering of phonons. That scattering would lower the lattice's part, above all where the spins are disordered. In our test at 300 K, MnF₂, MnO and MnTe, and NiO and Fe₂O₃ with a U, came out at 0.7 to 1.4 times their measured conductivities, but Cr₂O₃ at 3.4 times.", "The conductivity would be 36% higher without four-phonon scattering, and 1% lower in the relaxation-time approximation.", "Our own correction for the longest sound waves, which phono3py's mesh samples poorly, gives 8% of the conductivity.", "The grains' walls are taken to scatter every phonon. The conductivity in grains includes 0.40 W/(m K) of tunnelling, which was calculated again with the walls' scattering added to the modes' widths. The values by axis within one grain include tunnelling.", "Tunnelling isn't calculated again for the mean values without four-phonon scattering and with one isotope of each element, but is held at 0.40 W/(m K).", "By the fitted force constants, the lowest optical mode at Γ is 66 cm⁻¹, with 61% of its kinetic energy on Ba and 35% on O (24% on O1 and 11% on O2); and the lowest mode of the waves that double the cell, at q = (0, 0, 1/2), is 51 cm⁻¹, moving the atoms mostly along b, with 72% of its kinetic energy on Ba and 24% on O (18% on O2). A mode can be low because its atoms are heavy, so these shares needn't show which atom is held most loosely.", "At 600 K its phonons are strongly damped. Heat then also shifts their frequencies, which is left out, and can change the value by a third or more.", "A separate calculation of its harmonic spectrum, by frozen waves, found no imaginary mode at its own wavevectors.", "The remaining notes are on the crystal's structure and ground state.", "The lowest calculated mixture of competing phases rests on the fitted energy of V, with which that metal's compounds are usually off by 0.1 eV for each of its atoms, and seldom by over 0.3. Alloys and other metal-rich compounds of V are left out in r²SCAN+U, and one of them might lower the mixture."]}, "run_times": {"this_property": ["Drawing of randomly displaced supercells: 2 s on 4 vCPUs (AMD EPYC).", "r²SCAN+U single point, 68 runs (spin-polarised): from 10 s (110 atoms, 2 k-points) to 56 s (110 atoms, 2×2×2 k-mesh) on 16 vCPUs, summing to 25 min.", "PBEsol+U single point (22 atoms, 36 k-points, spin-polarised): 20 s on 4 vCPUs (AMD EPYC).", "PBEsol+U single point (22 atoms, 144 k-points, spin-polarised): 25 s on 16 vCPUs (AMD EPYC).", "PBEsol+U relaxation (22 atoms, 36 k-points, spin-polarised, 7 steps): 14 s on 16 vCPUs (AMD EPYC).", "PBEsol+U single point with band energies, 2 runs (22 atoms, 144 k-points, spin-polarised): 25 s (bands at 29 k-points) and 48 s (bands at 147 k-points) on 16 vCPUs (AMD EPYC).", "PBEsol+U DFPT permittivity and Born charges with their ground state (22 atoms, 60 k-points, further k-points of its own for the field's response, spin-polarised): 54 s on 16 vCPUs (AMD EPYC).", "phono3py and FourPhonon, phonon Boltzmann transport with three-phonon scattering and randomly sampled four-phonon processes, after a fit of force constants to given forces (11 atoms, 810 three-phonon q-points): 6.5 min on 16 vCPUs (AMD EPYC).", "Together these used 9.2 vCPU-hours."]}}